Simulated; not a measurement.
{"formula": "GeSi", "space_group": "F-43m", "property": "a dopant's or impurity's charge states, levels and formation energy", "of": {"defect": "Rh on Ge's site"}, "series": ["Guests on Ge's site in GeSi (F-43m)", "Rh on Ge's site in different crystals"], "results": {"r²SCAN": {"method": {"name": "r²SCAN supercell at one k-point, searched from several starting structures in PBEsol, corrected for its size, and set against HSE06's band edges, with the energies of the states that are stable or nearly so from a larger supercell of 128 atoms at four k-points", "program": "VASP 6.6.1 for the supercells and the alignment of the band edges, and our DFT code for the host's permittivities, gap in HSE06 and competing phases, with our own scripts for the search, the relaxations and the size correction", "known_error": "As it's run here, against 33 measured levels of 4d and 5d metals on a site (21 in Si or Ge), this method was 0.18 eV off on average, or 14% of the gap (35% at worst), and mostly too high, where guessing mid-gap is 26% off. Any that it didn't find in the gap (5) count as at its edge. That passed our mark. The tests of the method as it's run here weren't blind: the calculation, and our rules for which values count, were refined after results on those cases had been seen, though nothing was fitted to them. Formation energies were checked only for 8 interstitial 3d metals in Si, and were 0.43 eV (16%) from measured ones on average, and mostly too low.", "formation_energies": "They are VASP's, all shifted by under 0.01 eV, which is our DFT code's difference from it on single points at a charge of 0, each with its own elements. That is because VASP's PAW files here are lighter."}, "values": {"host_band_gap_in_HSE06_eV": 1.09, "stable_charges": [1, 0, -1], "transition_levels": [{"charges": "+1/0", "above_valence_band_eV": 0.36, "below_conduction_band_eV": 0.73}, {"charges": "0/-1", "above_valence_band_eV": 0.78, "below_conduction_band_eV": 0.31}], "formation_energy_with_fermi_level_at_valence_band_top_eV": {"+1": 1.75, "0": 2.11, "-1": 2.9, "-2": 4.15, "-3": 5.83}, "formation_energy_with_fermi_level_in_mid_gap_eV": 2.11, "growth_for_these_energies": {"favours_the_defect": "most", "chemical_potentials_from_elements_at_0_K_eV": {"Rh": -1.72, "Ge": 0.0}, "in_equilibrium_with": ["the phases into which the crystal would decompose, in its place", "elemental Ge", "elemental Si", "solid Rh₃Si₄ from the Materials Project"]}, "unpaired_electrons": {"+1": 0, "0": 1, "-1": 0}, "capture_of_a_carrier": {"check_of_the_relaxation_energy": {"method": "r²SCAN in VASP, on its own structures, corrected for each cell's size", "in_the_first_supercell_at_one_k_point_eV": 0.2, "in_128_atoms_with_four_k_points_eV": 0.03, "note": "With those four the defect's level is a partly filled band, which can hide a real Jahn–Teller distortion, so that cell's value may itself be too low."}, "doubt": "In r²SCAN a larger supercell with four k-points makes the relaxation energy 85% lower. With those four the defect's level is a partly filled band, which can hide a real Jahn–Teller distortion, so that cell's value may itself be too low. Neither cell's value is known to be right. This capture's own is the first cell's, so it and the distance, Huang–Rhys factor, barrier and emission that go with it can't be trusted. The zero-phonon line doesn't depend on it.", "charge_before": 1, "captures": "electron", "zero_phonon_line_eV": 0.73, "relaxation_energy_eV": 0.2, "mean_phonon_energy_meV": 30, "huang_rhys_factor": null, "classical_barrier_to_nonradiative_capture_eV": null, "emission_peak_if_radiative_eV": null, "emission_width_at_300_K_eV": null}}, "bader_charges": {"method": "Bader's partition of r²SCAN's density in our DFT code, on VASP's structures and spins, in units of e. They are usually much smaller than formal charges.", "by_the_cell's_charge": {"+1": {"guest": -1.24, "atom_that_it_replaces": -0.35, "nearest_neighbours": [{"element": "Si", "count": 4, "mean_charge": 0.55, "in_the_perfect_crystal": 0.35}]}, "0": {"guest": -1.35, "atom_that_it_replaces": -0.35, "nearest_neighbours": [{"element": "Si", "count": 4, "mean_charge": 0.59, "in_the_perfect_crystal": 0.35}]}, "−1": {"guest": -1.47, "atom_that_it_replaces": -0.35, "nearest_neighbours": [{"element": "Si", "count": 4, "mean_charge": 0.64, "in_the_perfect_crystal": 0.35}]}}}, "second_code": {"method": "Our DFT code repeated the stable states in r²SCAN as single points on VASP's structures and spins, with its own PAW files and its own energies of the elements. It then searched each for a lower electronic state, with the spin free and the atoms held. The structures, the band edges, any change in a larger supercell and any hydrogen-like estimate are taken from the first calculation, so those aren't checked.", "levels_above_valence_band": {"(+1/0)": {"VASP_eV": 0.36, "dft_eV": 0.36, "difference_as_percent_of_the_gap": 0.1}, "(0/−1)": {"VASP_eV": 0.78, "dft_eV": 0.79, "difference_as_percent_of_the_gap": 0.3}}, "formation_energy_from_the_elements_in_mid_gap": {"VASP_eV": 0.4, "dft_eV": 0.39, "difference_as_percent": -1.0}, "search_by_charge": {"+1": "It found no state more than 0.05 eV lower.", "0": "It found no state more than 0.05 eV lower.", "−1": "It found no state more than 0.05 eV lower."}}, "g0w0": {"method": "Our DFT code ran G₀W₀ from r²SCAN, without spin–orbit coupling, on the host's own cell, with a k-mesh of 4×4×4, and on the defect's closed shells, with the supercell's 54 sites and one k-point. A closed shell's quasiparticle gives the level with the atoms held, and our own code corrects that for the cell's size, taking its charge as a point. VASP's energy of the relaxation that follows is added where an electron leaves, and subtracted where one arrives. A level that takes several electrons at once is the mean of its steps. These levels weren't converged in the cell's size or checked against measurements, and a d or f level can depend strongly on the functional from which G₀W₀ starts.", "host's_gap_eV": 1.18, "levels": {"(+1/0)": {"r²SCAN's_level_as_percent_of_HSE06's_gap": 33, "G₀W₀'s_level_above_its_valence_band_eV": 0.4, "as_percent_of_its_gap": 34, "steps": [{"from_charge": 1, "to_charge": 0, "G₀W₀'s_level_with_the_atoms_held_eV": 0.37, "r²SCAN's_relaxation_energy_eV": 0.2, "change_in_a_larger_supercell_eV": 0.23}]}, "(0/−1)": {"r²SCAN's_level_as_percent_of_HSE06's_gap": 72, "G₀W₀'s_level_above_its_valence_band_eV": 0.86, "as_percent_of_its_gap": 73, "steps": [{"from_charge": -1, "to_charge": 0, "G₀W₀'s_level_with_the_atoms_held_eV": 0.3, "r²SCAN's_relaxation_energy_eV": 0.22, "change_in_a_larger_supercell_eV": 0.34}]}}}}, "HSE06": {"method": {"name": "HSE06 supercell at one k-point, with the atoms relaxed from where r²SCAN left them after a search in PBEsol, and corrected for its size, with r²SCAN's changes of energy in a larger supercell of 128 atoms at four k-points", "program": "Our DFT code, after the semilocal runs in VASP 6.6.1, with our own scripts for the search, the relaxations and the size correction", "known_error": "As it's run here, against 33 measured levels of 4d and 5d metals on a site (21 in Si or Ge), this method was 0.12 eV off on average, or 10% of the gap (32% at worst), and mostly too high, where guessing mid-gap is 26% off. Any that it didn't find in the gap (6) count as at its edge. That passed our mark. The tests of the method as it's run here weren't blind: the calculation, and our rules for which values count, were refined after results on those cases had been seen, though nothing was fitted to them."}, "values": {"host_band_gap_eV": 1.09, "stable_charges": [1, 0, -1], "transition_levels": [{"charges": "+1/0", "above_valence_band_eV": 0.32, "below_conduction_band_eV": 0.78}, {"charges": "0/-1", "above_valence_band_eV": 0.7, "below_conduction_band_eV": 0.4}]}}, "DD-RSH-CAM": {"method": {"name": "DD-RSH-CAM supercell at one k-point, with the atoms relaxed from where r²SCAN left them after a search in PBEsol, and corrected for its size, with r²SCAN's changes of energy in a larger supercell of 128 atoms at four k-points", "program": "Our DFT code, after the semilocal runs in VASP 6.6.1, with our own scripts for the search, the relaxations and the size correction", "known_error": "As it's run here, against 31 measured levels of 4d and 5d metals on a site (21 in Si or Ge), this method was 0.17 eV off on average, or 13% of the gap (32% at worst), and mostly too high, where guessing mid-gap is 25% off. Any that it didn't find in the gap (6) count as at its edge. That passed our mark. It gave no value for 2 more. The tests of the method as it's run here weren't blind: the calculation, and our rules for which values count, were refined after results on those cases had been seen, though nothing was fitted to them."}, "values": {"host_band_gap_eV": 1.01, "stable_charges": [1, 0, -1], "transition_levels": [{"charges": "+1/0", "above_valence_band_eV": 0.31, "below_conduction_band_eV": 0.7}, {"charges": "0/-1", "above_valence_band_eV": 0.67, "below_conduction_band_eV": 0.34}]}}}, "formation_energy_from_the_elements_in_mid_gap": {"about": "The guest comes from its element at 0 K, and any atom that it replaces returns to its own, so no compound limits their chemical potentials. The Fermi level is in the middle of HSE06's gap, and each method has its own lowest charge there. The elements have r²SCAN's structures and magnetic orders in each method, but for weak moments and moves worth under 0.05 eV, and any change that r²SCAN found in a larger supercell is added in each. Unless it's noted otherwise, the r²SCAN and rev-vdW-DF2 values are VASP's, shifted by our DFT code's difference from it on single points in r²SCAN. The HSE06 value comes from the same code and supercells as its levels, with no dispersion forces. The rev-vdW-DF2 value comes from single points in VASP on r²SCAN's structures and spins, at each charge within 0.5 eV of the lowest in r²SCAN. HSE06's and rev-vdW-DF2's formation energies haven't been checked against measurements. HSE06's value rests on elemental Rh, and a hybrid is poorly suited to a metal with partly filled d bands.", "r²SCAN": {"program": "VASP, shifted towards our DFT code", "charge": 0, "energy_eV": 0.39}, "HSE06": {"program": "our DFT code", "charge": 0, "energy_eV": 0.32, "by_charge_with_fermi_level_at_valence_band_top_eV": {"+1": 0.0, "0": 0.32, "−1": 1.01}}, "rev-vdW-DF2": {"program": "VASP, shifted towards our DFT code", "charge": 0, "energy_eV": 0.36}, "agreement": {"on_the_sign": "they agree", "spread_eV": 0.07, "spread_as_percent_of_the_mean_size": 20}}, "explaining_quantities": {"about": "These are for the first supercell, and the charges that came out stable, except those whose energy is only an estimate. Each functional relaxes from the last one's structure, and stops once it's predicted to gain under 8 meV more (16 in r²SCAN, after its first step), so distances may be a few hundredths of an Å off its own minimum, or still the last one's. One k-point can split bonds that should be equal, by as much as 6% for a soft centre in a narrow gap, and so a splitting of that size doesn't show a real distortion. A guest's move off its site may be false too. Orbitals are Kohn–Sham ones at the supercell's one k-point, which misses the band edges, and count from that functional's own valence-band top with no correction for the cell's charge, so they aren't transition levels. The nearest atoms needn't all be bonded.", "host_band_edges_on_r²SCAN's_structure_with_the_mean_potentials_aligned": {"r²SCAN": {"valence_band_top_eV": 0.0, "conduction_band_bottom_eV": 0.78}, "HSE06": {"valence_band_top_eV": -0.21, "conduction_band_bottom_eV": 0.89}}, "host_static_permittivity_in_r²SCAN_principal_values": [13.0, 13.0, 13.0], "r²SCAN": {"moments_and_shares": "within VASP's atomic spheres", "nearest_atoms_of_the_replaced_atom_Å": {"Si": [2.4, 2.4, 2.41, 2.4]}, "by_charge": {"+1": {"nearest_atoms_Å": {"Si": [2.34, 2.34, 2.35, 2.35]}, "guest_off_its_site_Å": 0.07, "largest_move_of_a_host_atom_Å": 0.11, "the_cell's_moment_μB": 0, "highest_filled_orbital": {"eV": -0.41, "percent_on_the_guest": 6}, "lowest_empty_orbital": {"eV": 0.21, "percent_on_the_guest": 40}}, "0": {"nearest_atoms_Å": {"Si": [2.31, 2.32, 2.32, 2.32]}, "guest_off_its_site_Å": 0.1, "largest_move_of_a_host_atom_Å": 0.13, "the_cell's_moment_μB": 1, "moment_on_the_guest_μB": 0.21, "highest_filled_orbital": {"eV": -0.14, "percent_on_the_guest": 35}, "lowest_empty_orbital": {"eV": 0.37, "percent_on_the_guest": 38}}, "-1": {"nearest_atoms_Å": {"Si": [2.27, 2.29, 2.29, 2.29]}, "guest_off_its_site_Å": 0.27, "largest_move_of_a_host_atom_Å": 0.27, "the_cell's_moment_μB": 0, "highest_filled_orbital": {"eV": -0.06, "percent_on_the_guest": 32}, "lowest_empty_orbital": {"eV": 0.94, "percent_on_the_guest": 36}}}}, "HSE06": {"moments_and_shares": "Hirshfeld's and Voronoi's, in our DFT code", "nearest_atoms_of_the_replaced_atom_Å": {"Si": [2.4, 2.4, 2.41, 2.4]}, "by_charge": {"+1": {"no_atom_moved_in_this_functional": true, "nearest_atoms_Å": {"Si": [2.34, 2.34, 2.35, 2.35]}, "guest_off_its_site_Å": 0.07, "largest_move_of_a_host_atom_Å": 0.11, "the_cell's_moment_μB": 0, "highest_filled_orbital": {"eV": -0.47, "percent_on_the_guest": 3}, "lowest_empty_orbital": {"eV": 0.59, "percent_on_the_guest": 25}}, "0": {"nearest_atoms_Å": {"Si": [2.3, 2.32, 2.32, 2.32]}, "guest_off_its_site_Å": 0.11, "largest_move_of_a_host_atom_Å": 0.15, "the_cell's_moment_μB": 1, "moment_on_the_guest_μB": 0.27, "highest_filled_orbital": {"eV": -0.21, "percent_on_the_guest": 19}, "lowest_empty_orbital": {"eV": 0.67, "percent_on_the_guest": 23}}, "-1": {"nearest_atoms_Å": {"Si": [2.26, 2.28, 2.29, 2.29]}, "guest_off_its_site_Å": 0.3, "largest_move_of_a_host_atom_Å": 0.29, "the_cell's_moment_μB": 0, "highest_filled_orbital": {"eV": -0.18, "percent_on_the_guest": 16}, "lowest_empty_orbital": {"eV": 1.29, "percent_on_the_guest": 22}}}}, "DD-RSH-CAM": {"moments_and_shares": "Hirshfeld's and Voronoi's, in our DFT code", "nearest_atoms_of_the_replaced_atom_Å": {"Si": [2.4, 2.4, 2.41, 2.4]}, "by_charge": {"+1": {"nearest_atoms_Å": {"Si": [2.32, 2.32, 2.33, 2.33]}, "guest_off_its_site_Å": 0.08, "largest_move_of_a_host_atom_Å": 0.14, "the_cell's_moment_μB": 0, "highest_filled_orbital": {"eV": -0.46, "percent_on_the_guest": 3}, "lowest_empty_orbital": {"eV": 0.55, "percent_on_the_guest": 24}}, "0": {"nearest_atoms_Å": {"Si": [2.29, 2.3, 2.3, 2.3]}, "guest_off_its_site_Å": 0.1, "largest_move_of_a_host_atom_Å": 0.16, "the_cell's_moment_μB": 1, "moment_on_the_guest_μB": 0.27, "highest_filled_orbital": {"eV": -0.21, "percent_on_the_guest": 18}, "lowest_empty_orbital": {"eV": 0.63, "percent_on_the_guest": 22}}, "-1": {"nearest_atoms_Å": {"Si": [2.25, 2.27, 2.28, 2.28]}, "guest_off_its_site_Å": 0.3, "largest_move_of_a_host_atom_Å": 0.31, "the_cell's_moment_μB": 0, "highest_filled_orbital": {"eV": -0.2, "percent_on_the_guest": 15}, "lowest_empty_orbital": {"eV": 1.25, "percent_on_the_guest": 20}}}}}, "structure": {"host": {"relaxed_in": "r²SCAN", "relaxed_by": "our DFT code", "cell": {"a": 5.547}, "sites": [["Ge", "4a", 0, 0, 0], ["Si", "4c", 0.25, 0.25, 0.25]], "starting_structure": "a calculated one from the Materials Project"}, "defect_in_r²SCAN": {"supercell_vectors_Å": [[-8.32, 0.0, 8.32], [0.0, 8.32, 8.32], [-8.32, 8.32, 0.0]], "the_16_nearest_atoms_from_the_guest_by_charge_Å": {"+1": [["Si", -1.32, 1.4, -1.33], ["Si", 1.32, 1.41, 1.32], ["Si", 1.38, -1.29, -1.39], ["Si", -1.39, -1.29, 1.38], ["Ge", 2.77, -2.7, 0.02], ["Ge", 0.01, -2.7, 2.77], ["Ge", -0.03, -2.69, -2.79], ["Ge", -2.78, -2.7, -0.03], ["Ge", 2.75, 0.08, 2.76], ["Ge", -2.76, 0.08, -2.76], ["Ge", -2.79, 0.11, 2.78], ["Ge", 2.78, 0.11, -2.79], ["Ge", -0.04, 2.84, 2.75], ["Ge", -2.76, 2.83, 0.03], ["Ge", 0.03, 2.83, -2.76], ["Ge", 2.76, 2.84, -0.04]], "0": [["Si", 1.4, 1.17, 1.41], ["Si", -1.3, -1.39, 1.33], ["Si", 1.33, -1.39, -1.3], ["Si", -1.4, 1.2, -1.41], ["Ge", 2.77, 2.65, 0.01], ["Ge", -2.77, 2.66, -0.01], ["Ge", 0.01, 2.65, 2.77], ["Ge", -0.01, 2.66, -2.77], ["Ge", -2.76, -0.06, 2.77], ["Ge", 2.77, -0.06, -2.76], ["Ge", -2.75, -2.83, 0.0], ["Ge", 0.01, -2.83, -2.75], ["Ge", 2.76, -2.83, 0.01], ["Ge", -2.8, -0.1, -2.8], ["Ge", 0.0, -2.84, 2.77], ["Ge", 2.81, -0.1, 2.81]], "-1": [["Si", 1.46, 0.9, 1.48], ["Si", -1.46, 0.95, -1.48], ["Si", -1.22, -1.48, 1.25], ["Si", 1.25, -1.48, -1.23], ["Ge", 2.77, 2.44, 0.06], ["Ge", -2.77, 2.45, -0.06], ["Ge", 0.06, 2.44, 2.78], ["Ge", -0.06, 2.46, -2.79], ["Ge", -2.73, -0.23, 2.74], ["Ge", 2.74, -0.23, -2.74], ["Ge", -2.72, -2.98, 0.02], ["Ge", 0.02, -2.98, -2.72], ["Ge", 2.73, -2.97, -0.01], ["Ge", -0.01, -2.98, 2.74], ["Ge", -2.85, -0.31, -2.85], ["Ge", 2.87, -0.31, 2.87]]}}}, "notes": {"on all the methods": ["Charges from +1 to −3 were calculated, in a supercell of 54 atoms whose images lie 11.8 Å apart. There, at one mean-value k-point, away from Γ, VASP relaxed 34 defect structures with PBEsol, and then, with r²SCAN, the best at each charge that the defect held. A relaxation stops, often at its first step in the second functional, once it is predicted to gain under 4 meV more in the first or 8 meV in the second (16 after its first step), and that gain is counted. One that runs out of steps may have up to 50 meV left. The size correction (after Kumagai and Oba) uses a static permittivity of 13.0. Of the structures in PBEsol, 16 began from random distortions, at charges of +1, 0, −1 and −2. Where PBEsol left other forms near the best there, the lowest few were relaxed in r²SCAN too. That stage found no clearly lower state that is counted.", "Only the nearest neighbours are listed, so longer bonds may be left out.", "Every value leaves out spin–orbit coupling, which in r²SCAN narrows the host's gap by 0.06 eV (7%).", "The host was relaxed with its symmetry kept. On a coarser k-mesh that both codes took, VASP's gap with the supercell's PAW files differs from our DFT code's in HSE06 by +0.009 eV (+0.9%), and in DD-RSH-CAM by +0.058 eV (+5.8%). The conduction-band bottom is set by our DFT code's gap, so depths below it from VASP's cells would change by as much against VASP's own.", "DD-RSH-CAM's share of exact exchange comes from the electronic permittivity in r²SCAN, and wasn't made self-consistent. Fitted to the screening in the random-phase approximation on r²SCAN's bands, its inverse range is 1.22 Å⁻¹.", "The search can still miss a lower structure. In 91 settled defects of a random sample, twelve further random starting structures at each charge that they held lowered the least energy at some Fermi level by over 0.1 eV in 11, in r²SCAN's first supercell. The median of those falls was 0.4 eV (17% of the gap), and the largest 1.9 eV. Counting unstable charges too, 27 of 424 states fell by over 0.1 eV. This record's values include no such further random structures.", "To scale any error here, 0.1 eV is 9.1% of this crystal's gap in HSE06. The tests and other runs of ours that the methods' notes cite mostly used earlier builds of the programs."], "on r²SCAN": ["Aligned by the mean electrostatic potential, HSE06's valence-band top lies 0.21 eV below r²SCAN's, and its conduction-band bottom 0.11 eV above r²SCAN's, whose gap is 0.78 eV with the supercell's settings. Unless it is said below, a deep level stays put while those edges move, so its depth changes by that edge's shift.", "With r²SCAN, VASP also relaxed the states that are stable or nearly so in a larger supercell, of 128 atoms whose images lie 15.7 Å apart, and corrected them likewise. That changed their energies by +0.01 eV at +1, +0.24 eV at 0, +0.58 eV at −1 and +0.48 eV at −2. In that cell they and the perfect crystal were last relaxed with four k-points in place of one, which by itself changed their energies by up to 0.36 eV. The results include those changes, while the structures and the relaxation that follows a capture are the first cell's. Any other charge takes the change of the nearest one that was repeated. Counting from the valence-band top, the first cell alone gave (+1/0) at 0.13 eV; (0/−1) at 0.45 eV. A still larger cell might move (+1/0), (0/−1) and the formation energy by up to as much again, either way.", "At a charge of −1, it has 4 Si at 2.27 to 2.29 Å, where Ge had 4 Si at 2.40 Å, and lies 0.3 Å off the site. At a charge of 0, with one unpaired electron and 39% of the atoms' spin on one Rh, it has 4 Si at 2.32 Å, where Ge had 4 Si at 2.40 Å. At a charge of +1, it has 4 Si at 2.34 Å, where Ge had 4 Si at 2.40 Å.", "These energies put the crystal 14 meV per atom above its competing phases of other formulas, which is within the functional's error, so it is taken as level with them, which narrows the chemical potentials' range or fixes them.", "At a charge of +1 the defect can capture an electron from the conduction-band bottom, which frees 0.73 eV. The atoms then move, by 2.7 amu^½ Å in mass-weighted distance, and give 0.20 eV to phonons. By the forces that set off that motion, the phonons' mean energy is 30 meV. Any error in HSE06's gap passes into these energies. This isn't the light of a transition within Rh's own d or f shells, which wasn't calculated. In our tests of an earlier version of this method in GaN, emission peaks were 0.15 to 0.9 eV too low, or 4 to 26% of its gap. In r²SCAN a larger supercell with four k-points makes the relaxation energy 85% lower. With those four the defect's level is a partly filled band, which can hide a real Jahn–Teller distortion, so that cell's value may itself be too low. Neither cell's value is known to be right. This capture's own is the first cell's, so it and the distance, Huang–Rhys factor, barrier and emission that go with it can't be trusted. The zero-phonon line doesn't depend on it.", "Where Rh has a partly filled d or f shell, its levels are less sure, since r²SCAN misplaces such a shell.", "The chemical potentials rest on energies at 0 K in r²SCAN, by our DFT code, of the elements, the host and any competing phases, each relaxed within its symmetry and searched for lower magnetic states in small cells. Those phases were picked from lists of known and predicted crystals by earlier calculations and learned potentials' estimates, so one may have been missed. Unmeasured cells that seem to be only the host with a little of the guest weren't counted.", "At a charge of −1 the larger supercell changed the energy by far more than is usual, so the two cells may have relaxed to different structures, and the energies and levels there are less sure."], "on HSE06": ["Our DFT code then relaxed the perfect cell and six of the defect's structures in HSE06, on the same lattice. The perfect cell's atoms hardly moved. The valence-band top is the perfect cell's highest level, moved by HSE06's step from its k-point to the true top, and the gap of 1.1 eV is HSE06's by our DFT code.", "At each structure's end our DFT code searched for a lower electronic state, with the net spin free. The atoms were held in that search, so it can miss a state that is lower only once they have moved. For the states that count it found none more than 0.03 eV lower.", "With r²SCAN, VASP also relaxed the states that are stable or nearly so in a larger supercell, of 128 atoms whose images lie 15.7 Å apart, and corrected them likewise. That changed their energies by +0.01 eV at +1, +0.24 eV at 0, +0.58 eV at −1 and +0.48 eV at −2. In that cell they and the perfect crystal were last relaxed with four k-points in place of one, which by itself changed their energies by up to 0.36 eV. HSE06 wasn't run in that cell, and its energies at those charges are given the same changes. A still larger cell might move a level by up to as much again, either way. Any other charge takes the change of the nearest one that was repeated.", "As the Fermi level rises through the gap, the defect's charge goes from +1 to 0, then −1. (+1/0) lies 0.32 eV above the valence-band top and 0.78 eV below the conduction-band bottom. (0/−1) lies 0.70 eV above the valence-band top and 0.40 eV below the conduction-band bottom.", "Counting from the valence-band top, the study from r²SCAN's energies, in the same gap, has (+1/0) at 0.36 eV; (0/−1) at 0.78 eV.", "At a charge of −1, it has 4 Si at 2.26 to 2.29 Å, where Ge had 4 Si at 2.40 Å, and lies 0.3 Å off the site. At a charge of 0, with one unpaired electron and 53% of the atoms' spin on one Rh and two Si, it has 4 Si at 2.31 Å, where Ge had 4 Si at 2.40 Å. At a charge of +1, it has 4 Si at 2.34 Å, where Ge had 4 Si at 2.40 Å.", "The defect's own relaxation in HSE06 gained 0.00 eV at +1, 0.00 eV at 0, 0.01 eV at −1, 0.01 eV at −2 and 0.01 eV at −3.", "At a charge of −1 the defect can capture a hole from the valence-band top, which frees 0.70 eV. The atoms then move, by 3.2 amu^½ Å in mass-weighted distance, and give 0.29 eV to phonons, so the emission peaks at 0.41 eV. The two states' parabolas cross 0.14 eV up, which is the classical barrier to capture without light. Any error in HSE06's gap passes into these energies. With the atoms held, the captured hole's level lies near its band as the supercell's own run has that, which needn't be at the edge from which these energies count. So it may be mixed with that band's states, which would weaken the forces, and the phonons' energy, the Huang–Rhys factor and any emission's width aren't settled. This isn't the light of a transition within Rh's own d or f shells, which wasn't calculated. This hybrid's light, as it's calculated here, wasn't checked against measurement.", "Where Rh has a partly filled d or f shell, its levels are less sure, since its starting structures and spins come from semilocal functionals, and a hybrid too can misplace such a shell.", "At a charge of −1 the larger supercell changed the energy by far more than is usual, so the two cells may have relaxed to different structures, and the energies and levels there are less sure. The capture's numbers may then be far off, since its energy includes that change, and its relaxation is the first cell's."], "on DD-RSH-CAM": ["Our DFT code then relaxed the perfect cell and six of the defect's structures in DD-RSH-CAM, on the same lattice. The perfect cell's atoms hardly moved. The valence-band top is the perfect cell's highest level, moved by DD-RSH-CAM's step from its k-point to the true top, and the gap of 1.0 eV is DD-RSH-CAM's by our DFT code. DD-RSH-CAM's share of exact exchange falls from 100% at short range to 8% at long range, which is the inverse of the crystal's electronic permittivity, and is half way between at 0.4 Å.", "At each structure's end our DFT code searched for a lower electronic state, with the net spin free. The atoms were held in that search, so it can miss a state that is lower only once they have moved. For the states that count it found none more than 0.03 eV lower.", "With r²SCAN, VASP also relaxed the states that are stable or nearly so in a larger supercell, of 128 atoms whose images lie 15.7 Å apart, and corrected them likewise. That changed their energies by +0.01 eV at +1, +0.24 eV at 0, +0.58 eV at −1 and +0.48 eV at −2. In that cell they and the perfect crystal were last relaxed with four k-points in place of one, which by itself changed their energies by up to 0.36 eV. DD-RSH-CAM wasn't run in that cell, and its energies at those charges are given the same changes. A still larger cell might move a level by up to as much again, either way. Any other charge takes the change of the nearest one that was repeated.", "As the Fermi level rises through the gap, the defect's charge goes from +1 to 0, then −1. (+1/0) lies 0.31 eV above the valence-band top and 0.70 eV below the conduction-band bottom. (0/−1) lies 0.67 eV above the valence-band top and 0.34 eV below the conduction-band bottom.", "Counting from the valence-band top, the study from r²SCAN's energies, in HSE06's gap of 1.1 eV, has (+1/0) at 0.36 eV; (0/−1) at 0.78 eV. That puts (+1/0) 0.73 eV and (0/−1) 0.31 eV below HSE06's conduction-band bottom.", "At a charge of −1, it has 4 Si at 2.25 to 2.28 Å, where Ge had 4 Si at 2.40 Å, and lies 0.3 Å off the site. At a charge of 0, with one unpaired electron and 53% of the atoms' spin on one Rh and two Si, it has 4 Si at 2.30 Å, where Ge had 4 Si at 2.40 Å. At a charge of +1, it has 4 Si at 2.33 Å, where Ge had 4 Si at 2.40 Å.", "The defect's own relaxation in DD-RSH-CAM gained 0.01 eV at +1, 0.01 eV at 0, 0.02 eV at −1, 0.01 eV at −2 and 0.02 eV at −3.", "At a charge of −1 the defect can capture a hole from the valence-band top, which frees 0.67 eV. The atoms then move, by 3.4 amu^½ Å in mass-weighted distance, and give 0.29 eV to phonons, so the emission peaks at 0.38 eV. The two states' parabolas cross 0.13 eV up, which is the classical barrier to capture without light. Any error in DD-RSH-CAM's gap passes into these energies. With the atoms held, the captured hole's level lies near its band as the supercell's own run has that, which needn't be at the edge from which these energies count. So it may be mixed with that band's states, which would weaken the forces, and the phonons' energy, the Huang–Rhys factor and any emission's width aren't settled. This isn't the light of a transition within Rh's own d or f shells, which wasn't calculated. This hybrid's light, as it's calculated here, wasn't checked against measurement.", "Where Rh has a partly filled d or f shell, its levels are less sure, since its starting structures and spins come from semilocal functionals, and a hybrid too can misplace such a shell.", "At a charge of −1 the larger supercell changed the energy by far more than is usual, so the two cells may have relaxed to different structures, and the energies and levels there are less sure. The capture's numbers may then be far off, since its energy includes that change, and its relaxation is the first cell's."]}, "run_times": ["HSE06 single point, with a search for lower states, in our DFT code, 2 runs (54 atoms): 10 to 17 s each on one H200.", "HSE06 relaxation, with a search for lower states, in our DFT code, 6 runs (54 atoms): 16 to 26 s each on one H200.", "HSE06 band edges of the host in our DFT code (2 atoms): 5 s on 16 vCPUs (AMD EPYC).", "HSE06 relaxation, with a search for lower states, in our DFT code (54 atoms): 32 s on one H100.", "DD-RSH-CAM single point, with a search for lower states, in our DFT code, 2 runs (54 atoms): 24 to 25 s each on one H200.", "DD-RSH-CAM relaxation, with a search for lower states, in our DFT code, 6 runs (54 atoms): 18 to 40 s each on one H200.", "DD-RSH-CAM band edges of the host in our DFT code (2 atoms): 8 s on 16 vCPUs (AMD EPYC).", "DD-RSH-CAM relaxation, with a search for lower states, in our DFT code (54 atoms): 38 s on one H100.", "HSE06 single point of a reference in our DFT code, 2 runs (1 to 2 atoms): 16 to 18 s each on 8 vCPUs (AMD EPYC).", "r²SCAN single point, with a search for lower states, in our DFT code, 4 runs (54 atoms): 36 to 90 s each on 8 vCPUs (AMD EPYC, Intel Xeon).", "r²SCAN single point of a reference in our DFT code, 2 runs (1 to 2 atoms): 3 to 5 s each on 8 vCPUs (AMD EPYC).", "G₀W₀ of the host in our DFT code (2 atoms): 16 s on 16 vCPUs (Intel Xeon).", "G₀W₀ of a doped supercell in our DFT code, 2 runs (54 atoms): 56 to 63 s each on 16 vCPUs (Intel Xeon)."]}